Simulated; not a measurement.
{"material": "amorphous Tm₀.₆Al₀.₄O₀.₉₁N₀.₃₉ on InGaAs₂", "family": "amorphous insulators on silicon, germanium and other cubic channels", "design": {"channel": "InGaAs2", "host": "Tm", "guest": "Al", "share": 0.4, "nitrogen": 0.3}, "what": "one periodic stack of amorphous Tm₀.₆Al₀.₄O₀.₉₁N₀.₃₉ and InGaAs₂(001), with two interfaces", "formula": "Al27Ga24In24Tm40As40N29O69", "method": "A stack is periodic, with two abrupt interfaces on InGaAs₂(001), and has no native oxide, interlayer, hydrogen or fixed charge. Both of the channel's faces end in Ga and In. The insulator has just enough extra anions to take the electrons of the faces' cut bonds. The channel is an unstrained, ordered cell of eight atoms, and not a random alloy. The insulator was melted and quenched between the faces by the learned potential PET-MAD, with every mass set to 25 u, under restraints that keep the channel whole, its back bonds free of anions, the anions apart and the film unpolarised. Then r²SCAN relaxed it for up to about eight steps at one k-point, with the channel's inner planes held, and lined up the two sides by the potentials at their atoms. The insulator's edges are medians over 6 cells of the glass alone, which PET-MAD quenched and r²SCAN relaxed. They are from PBE0 with 1/ε∞ of exact exchange, in one snapshot of PET-MAD's zero-point and 300 K vibrations. The channel's edges are HSE06's at r²SCAN's lattice, with the valence edge raised as spin–orbit coupling raises r²SCAN's. The code is our DFT code, but for the channel's lattice and spin–orbit shift and the glass's ε∞, which are VASP's.", "check_against_measurements": {"summary": "This method failed its check, against internal photoemission from one group on 12 channels and photoemission from seven groups on silicon. Between channels, a change in the insulator's conduction edge over the channel's valence edge was 0.68 eV off (root mean square), where 0.5 was allowed and predicting no change gives 0.70. A change of insulator was 0.69 eV off for electrons, against 0.64, and 0.87 for holes, against 0.92. Without silica, both were about twice as far off as predicting no change. Against internal photoemission, the conduction edges of insulators other than silica lay 0.5 eV too low on silicon, on average, and 0.5 eV too high on germanium. Barriers for holes were 0.7 eV too high on average, and Al₂O₃'s and HfO₂'s on silicon 0.9 to 2.3 eV too high. Nine of the alloy channels weren't compared, SiGe among them. The channel's gap, which the barrier for electrons subtracts, is unchecked, as are the density, the permittivity and the bonds.", "properties": {}}, "known_limit": "Where our DFT code holds a lanthanide's 4f shell in the core, it uses pslibrary's PAW files with an added f projector. That projector was set by agreement with VASP, so a repeat in VASP isn't wholly independent.", "caveats": ["The potential feels no long-range field, and it sets where the ions near the interface end up, and so the interface's dipole. Melting eight pairs again in r²SCAN moved their mean barriers by up to 0.7 eV, and the standard errors leave that out.", "A stack has a gap if r²SCAN gives it over 0.3 eV at its one k-point. The others are averaged in, and the mean is unsound if they are the majority.", "The learned potential treated Tm as Lu. DFT has Tm with its 4f shell in the core, so the edges leave out any 4f levels.", "By our own rule, a cell is partly crystallised if its cations' strongest Bragg peak is over half a perfect crystal's. Glassy ones have 0.15 to 0.4 of it, and some lie between.", "The hybrid's gaps of these glasses can miss those of real films by about 2 eV either way. Silica's is 9.9 eV against a measured 8.9 (Afanas'ev and Stesmans, 2000)."], "this_stack": {"electron_barrier_ev": 2.201, "hole_barrier_ev": 1.458, "r2scan_gap_at_one_k_point_ev": 1.333}, "mean_of_all_stacks": {"electron_barrier_ev": 2.211, "hole_barrier_ev": 1.447, "percent_with_a_gap": 80.0}, "partly_crystallised": false, "strongest_bragg_peak_of_the_cations": 0.162, "mean_atom_of_the_channel_faces": {"bonds_to_insulator_anions": 1.938, "bonds_to_insulator_cations": 0.25, "bonds_along_the_face": 0.125, "share_with_under_four_bonds": 0.125}, "largest_force_left_ev_angstrom": 0.073, "quench_ps": 13.8, "structure_from_learned_potential": {"lattice_angstrom": [[11.782, 0.0, 0.0], [0.0, 11.782, 0.0], [0.0, 0.0, 32.127]], "sites_fractional": [["Ga", 0.0024, 0.0031, 0.4559], ["In", 0.24, 0.2981, 0.4786], ["Ga", 0.9952, 0.4304, 0.468], ["In", 0.26, 0.7816, 0.4488], ["Ga", 0.4858, 0.9938, 0.4463], ["In", 0.7733, 0.2474, 0.4603], ["Ga", 0.4924, 0.4994, 0.4626], ["In", 0.8096, 0.7878, 0.4574], ["As", 0.1168, 0.3583, 0.4116], ["As", 0.3755, 0.1473, 0.4158], ["As", 0.1174, 0.8926, 0.406], ["As", 0.388, 0.6286, 0.4136], ["As", 0.6151, 0.3695, 0.4179], ["As", 0.8825, 0.1191, 0.4092], ["As", 0.625, 0.8669, 0.4139], ["As", 0.904, 0.6203, 0.4187], ["Ga", 0.9992, 0.2457, 0.3646], ["In", 0.2628, 0.0168, 0.3653], ["Ga", 0.9993, 0.7481, 0.367], ["In", 0.2484, 0.4995, 0.368], ["Ga", 0.5011, 0.2517, 0.3682], ["In", 0.7445, 0.9964, 0.3646], ["Ga", 0.5031, 0.7479, 0.3661], ["In", 0.7525, 0.5036, 0.3714], ["As", 0.1151, 0.125, 0.3209], ["As", 0.385, 0.375, 0.3209], ["As", 0.1151, 0.625, 0.3209], ["As", 0.385, 0.875, 0.3209], ["As", 0.6151, 0.125, 0.3209], ["As", 0.885, 0.375, 0.3209], ["As", 0.6151, 0.625, 0.3209], ["As", 0.885, 0.875, 0.3209], ["Ga", 0.0, 0.0, 0.275], ["In", 0.25, 0.25, 0.275], ["Ga", 0.0, 0.5, 0.275], ["In", 0.25, 0.75, 0.275], ["Ga", 0.5, 0.0, 0.275], ["In", 0.75, 0.25, 0.275], ["Ga", 0.5, 0.5, 0.275], ["In", 0.75, 0.75, 0.275], ["As", 0.1151, 0.375, 0.2292], ["As", 0.385, 0.125, 0.2292], ["As", 0.1151, 0.875, 0.2292], ["As", 0.385, 0.625, 0.2292], ["As", 0.6151, 0.375, 0.2292], ["As", 0.885, 0.125, 0.2292], ["As", 0.6151, 0.875, 0.2292], ["As", 0.885, 0.625, 0.2292], ["Ga", 0.0, 0.25, 0.1834], ["In", 0.25, 0.0, 0.1834], ["Ga", 0.0, 0.75, 0.1834], ["In", 0.25, 0.5, 0.1834], ["Ga", 0.5, 0.25, 0.1834], ["In", 0.75, 0.0, 0.1834], ["Ga", 0.5, 0.75, 0.1834], ["In", 0.75, 0.5, 0.1834], ["As", 0.1151, 0.125, 0.1375], ["As", 0.385, 0.375, 0.1375], ["As", 0.1151, 0.625, 0.1375], ["As", 0.385, 0.875, 0.1375], ["As", 0.6151, 0.125, 0.1375], ["As", 0.885, 0.375, 0.1375], ["As", 0.6151, 0.625, 0.1375], ["As", 0.885, 0.875, 0.1375], ["Ga", 0.0027, 0.9988, 0.0898], ["In", 0.2535, 0.2485, 0.0931], ["Ga", 0.9927, 0.51, 0.0929], ["In", 0.2387, 0.76, 0.0902], ["Ga", 0.4976, 0.0061, 0.0918], ["In", 0.7421, 0.2596, 0.0945], ["Ga", 0.4949, 0.5041, 0.094], ["In", 0.7533, 0.7487, 0.0904], ["As", 0.1116, 0.3811, 0.0544], ["As", 0.3885, 0.1344, 0.0417], ["As", 0.1142, 0.8793, 0.0388], ["As", 0.3735, 0.6218, 0.0468], ["As", 0.6262, 0.4014, 0.0474], ["As", 0.8745, 0.1344, 0.0515], ["As", 0.615, 0.8834, 0.0464], ["As", 0.8823, 0.6348, 0.0337], ["Ga", 0.999, 0.2536, 0.0095], ["In", 0.2374, 0.026, 0.9934], ["Ga", 0.9586, 0.799, 0.9856], ["In", 0.2379, 0.49, 0.0024], ["Ga", 0.501, 0.2855, 0.0075], ["In", 0.7673, 0.0003, 0.0022], ["Ga", 0.5158, 0.7312, 0.0105], ["In", 0.7014, 0.5533, 0.9917], ["O", 0.3472, 0.3449, 0.6049], ["Tm", 0.8002, 0.3392, 0.649], ["O", 0.2928, 0.1692, 0.5227], ["O", 0.4515, 0.1889, 0.7992], ["O", 0.9543, 0.7123, 0.9347], ["Tm", 0.4413, 0.0425, 0.7616], ["N", 0.4992, 0.7366, 0.7299], ["O", 0.3949, 0.8807, 0.7993], ["O", 0.8107, 0.3477, 0.7182], ["N", 0.0065, 0.3505, 0.9611], ["Tm", 0.6306, 0.9567, 0.5405], ["N", 0.9093, 0.9391, 0.9663], ["O", 0.3736, 0.413, 0.4916], ["Tm", 0.5552, 0.0623, 0.6515], ["Al", 0.3037, 0.866, 0.9041], ["O", 0.4055, 0.3162, 0.8813], ["O", 0.2138, 0.2475, 0.6679], ["O", 0.3515, 0.5843, 0.5642], ["O", 0.449, 0.4259, 0.707], ["Tm", 0.7232, 0.1814, 0.7237], ["O", 0.8276, 0.4405, 0.7968], ["Al", 0.042, 0.9783, 0.6035], ["O", 0.0137, 0.0849, 0.8112], ["N", 0.7272, 0.606, 0.5703], ["Tm", 0.5124, 0.3519, 0.766], ["Al", 0.3983, 0.7425, 0.7744], ["O", 0.9875, 0.2755, 0.8613], ["N", 0.252, 0.7694, 0.6014], ["O", 0.0606, 0.7171, 0.6868], ["Tm", 0.195, 0.9075, 0.8007], ["Tm", 0.6116, 0.6147, 0.8093], ["Tm", 0.262, 0.2397, 0.7768], ["O", 0.1667, 0.4715, 0.6981], ["Tm", 0.014, 0.4351, 0.7255], ["Tm", 0.5536, 0.569, 0.6892], ["N", 0.1941, 0.5418, 0.8519], ["Tm", 0.6024, 0.426, 0.8973], ["O", 0.8563, 0.8928, 0.8013], ["O", 0.4714, 0.8713, 0.6518], ["Tm", 0.3732, 0.4778, 0.8402], ["N", 0.5011, 0.0256, 0.8686], ["Tm", 0.8492, 0.7457, 0.5628], ["O", 0.6411, 0.5207, 0.7475], ["Tm", 0.7257, 0.4504, 0.534], ["Tm", 0.9386, 0.9513, 0.7134], ["Tm", 0.9364, 0.7306, 0.7794], ["Tm", 0.7999, 0.024, 0.6194], ["N", 0.2756, 0.8783, 0.6942], ["Al", 0.7517, 0.8282, 0.8318], ["N", 0.1611, 0.0471, 0.6265], ["O", 0.0479, 0.5583, 0.7814], ["Tm", 0.9889, 0.532, 0.9494], ["Al", 0.3042, 0.6289, 0.615], ["O", 0.3475, 0.9724, 0.5617], ["Al", 0.1662, 0.7874, 0.7186], ["N", 0.1978, 0.7364, 0.5071], ["O", 0.8358, 0.1565, 0.666], ["O", 0.0592, 0.1093, 0.7135], ["O", 0.7855, 0.8336, 0.8849], ["O", 0.6031, 0.0188, 0.7233], ["O", 0.1618, 0.5589, 0.6065], ["O", 0.0367, 0.858, 0.5728], ["O", 0.0, 0.1084, 0.5021], ["Al", 0.2388, 0.6028, 0.904], ["O", 0.9848, 0.3594, 0.6609], ["O", 0.6237, 0.6116, 0.8809], ["N", 0.1045, 0.3992, 0.5122], ["Tm", 0.9771, 0.2655, 0.5407], ["O", 0.386, 0.1073, 0.6396], ["Tm", 0.305, 0.538, 0.7258], ["Al", 0.4891, 0.8798, 0.8454], ["Tm", 0.4468, 0.4286, 0.5506], ["O", 0.6989, 0.4881, 0.6536], ["N", 0.5433, 0.7973, 0.5664], ["Al", 0.869, 0.0377, 0.8077], ["Al", 0.8928, 0.0223, 0.5299], ["N", 0.57, 0.4358, 0.8251], ["O", 0.5969, 0.2311, 0.6762], ["N", 0.3386, 0.9844, 0.9427], ["O", 0.6673, 0.0259, 0.9499], ["Al", 0.0597, 0.7962, 0.5213], ["N", 0.0984, 0.1408, 0.9828], ["Tm", 0.6018, 0.1641, 0.8429], ["Tm", 0.8063, 0.6476, 0.8916], ["N", 0.7111, 0.2983, 0.8725], ["O", 0.9499, 0.085, 0.5809], ["O", 0.8093, 0.2988, 0.581], ["Tm", 0.5139, 0.9536, 0.9305], ["Al", 0.3704, 0.0415, 0.5144], ["Al", 0.0104, 0.1617, 0.7622], ["O", 0.6358, 0.7002, 0.6517], ["Tm", 0.0653, 0.8424, 0.8859], ["Tm", 0.1583, 0.3983, 0.6363], ["O", 0.0063, 0.6638, 0.5445], ["O", 0.3832, 0.1811, 0.7217], ["O", 0.3356, 0.4082, 0.7788], ["Al", 0.3952, 0.7746, 0.687], ["O", 0.7639, 0.4851, 0.9356], ["Al", 0.782, 0.4756, 0.7446], ["Tm", 0.2621, 0.1778, 0.5908], ["O", 0.679, 0.9125, 0.6466], ["Al", 0.155, 0.6436, 0.8088], ["N", 0.2458, 0.7025, 0.7618], ["O", 0.362, 0.918, 0.479], ["Al", 0.3797, 0.3873, 0.9282], ["Tm", 0.3182, 0.1135, 0.8786], ["Tm", 0.8697, 0.3146, 0.9096], ["Tm", 0.027, 0.4391, 0.8346], ["Al", 0.7156, 0.3629, 0.82], ["Tm", 0.0695, 0.7143, 0.6182], ["Al", 0.9033, 0.695, 0.6874], ["N", 0.5671, 0.5476, 0.5112], ["O", 0.0687, 0.2979, 0.7673], ["O", 0.7597, 0.064, 0.8425], ["N", 0.9423, 0.8875, 0.4943], ["N", 0.8638, 0.3728, 0.495], ["Tm", 0.0273, 0.1785, 0.6496], ["Tm", 0.3516, 0.787, 0.5447], ["Al", 0.9926, 0.0681, 0.9486], ["O", 0.7937, 0.6814, 0.8224], ["Tm", 0.1662, 0.565, 0.5364], ["O", 0.6699, 0.2534, 0.7829], ["Tm", 0.6548, 0.8406, 0.7092], ["O", 0.2106, 0.7504, 0.9122], ["Tm", 0.3038, 0.9279, 0.6246], ["N", 0.3922, 0.5426, 0.9106], ["O", 0.9367, 0.5078, 0.8859], ["O", 0.0017, 0.0263, 0.8932], ["Al", 0.7435, 0.6105, 0.6261], ["N", 0.451, 0.8021, 0.8945], ["N", 0.2209, 0.9488, 0.8653], ["N", 0.6388, 0.0893, 0.5917], ["O", 0.2686, 0.3445, 0.9614], ["N", 0.8317, 0.8013, 0.7205], ["O", 0.4341, 0.6375, 0.8114], ["O", 0.8827, 0.5711, 0.7216], ["O", 0.5066, 0.3522, 0.9564], ["O", 0.8674, 0.0979, 0.7559], ["O", 0.7695, 0.1256, 0.5194], ["Tm", 0.2375, 0.0751, 0.6955], ["N", 0.3721, 0.6255, 0.6664], ["Al", 0.0757, 0.1496, 0.8609], ["O", 0.5183, 0.0525, 0.5011], ["O", 0.0661, 0.8704, 0.7478], ["O", 0.1654, 0.1863, 0.9058], ["Al", 0.6922, 0.207, 0.561], ["O", 0.6021, 0.3228, 0.5483], ["O", 0.1626, 0.5568, 0.9494], ["Al", 0.5806, 0.8115, 0.6209], ["O", 0.7145, 0.7748, 0.5118], ["O", 0.0992, 0.2683, 0.5928], ["Al", 0.5035, 0.6624, 0.9127], ["Tm", 0.412, 0.2832, 0.6669], ["O", 0.2551, 0.0534, 0.7637], ["N", 0.5848, 0.6738, 0.9642], ["O", 0.8047, 0.9272, 0.5628], ["Tm", 0.7999, 0.0077, 0.9058], ["Al", 0.1398, 0.2672, 0.9492], ["O", 0.8717, 0.1552, 0.9388], ["N", 0.8819, 0.6819, 0.6311], ["O", 0.205, 0.1876, 0.8324], ["N", 0.0712, 0.768, 0.8264], ["O", 0.6092, 0.8219, 0.8188], ["Al", 0.6181, 0.6783, 0.5373], ["O", 0.956, 0.9505, 0.6482]]}, "structure_after_r2scan": {"lattice_angstrom": [[11.782, 0.0, 0.0], [0.0, 11.782, 0.0], [0.0, 0.0, 32.127]], "sites_fractional": [["Ga", 0.0024, 0.9915, 0.4547], ["In", 0.24, 0.2839, 0.4774], ["Ga", 0.9975, 0.4119, 0.4683], ["In", 0.2586, 0.7731, 0.4476], ["Ga", 0.4856, 0.9873, 0.4447], ["In", 0.7725, 0.2353, 0.4601], ["Ga", 0.4922, 0.4874, 0.4618], ["In", 0.809, 0.7765, 0.4572], ["As", 0.1182, 0.3514, 0.4105], ["As", 0.3783, 0.144, 0.415], ["As", 0.1174, 0.8848, 0.4043], ["As", 0.3911, 0.6228, 0.4132], ["As", 0.6164, 0.3615, 0.4172], ["As", 0.8852, 0.1133, 0.4084], ["As", 0.6254, 0.861, 0.4138], ["As", 0.907, 0.6131, 0.4174], ["Ga", 0.9973, 0.2438, 0.3641], ["In", 0.2612, 0.0149, 0.3656], ["Ga", 0.9958, 0.7446, 0.3667], ["In", 0.2471, 0.4979, 0.3685], ["Ga", 0.5008, 0.2498, 0.3674], ["In", 0.7427, 0.9942, 0.365], ["Ga", 0.5019, 0.7462, 0.3661], ["In", 0.7517, 0.5011, 0.372], ["As", 0.1151, 0.125, 0.3209], ["As", 0.385, 0.375, 0.3209], ["As", 0.1151, 0.625, 0.3209], ["As", 0.385, 0.875, 0.3209], ["As", 0.6151, 0.125, 0.3209], ["As", 0.885, 0.375, 0.3209], ["As", 0.6151, 0.625, 0.3209], ["As", 0.885, 0.875, 0.3209], ["Ga", 0.0, 0.0, 0.275], ["In", 0.25, 0.25, 0.275], ["Ga", 0.0, 0.5, 0.275], ["In", 0.25, 0.75, 0.275], ["Ga", 0.5, 0.0, 0.275], ["In", 0.75, 0.25, 0.275], ["Ga", 0.5, 0.5, 0.275], ["In", 0.75, 0.75, 0.275], ["As", 0.1151, 0.375, 0.2292], ["As", 0.385, 0.125, 0.2292], ["As", 0.1151, 0.875, 0.2292], ["As", 0.385, 0.625, 0.2292], ["As", 0.6151, 0.375, 0.2292], ["As", 0.885, 0.125, 0.2292], ["As", 0.6151, 0.875, 0.2292], ["As", 0.885, 0.625, 0.2292], ["Ga", 0.0, 0.25, 0.1834], ["In", 0.25, 0.0, 0.1834], ["Ga", 0.0, 0.75, 0.1834], ["In", 0.25, 0.5, 0.1834], ["Ga", 0.5, 0.25, 0.1834], ["In", 0.75, 0.0, 0.1834], ["Ga", 0.5, 0.75, 0.1834], ["In", 0.75, 0.5, 0.1834], ["As", 0.1151, 0.125, 0.1375], ["As", 0.385, 0.375, 0.1375], ["As", 0.1151, 0.625, 0.1375], ["As", 0.385, 0.875, 0.1375], ["As", 0.6151, 0.125, 0.1375], ["As", 0.885, 0.375, 0.1375], ["As", 0.6151, 0.625, 0.1375], ["As", 0.885, 0.875, 0.1375], ["Ga", 0.0045, 0.995, 0.0898], ["In", 0.2549, 0.2469, 0.0929], ["Ga", 0.9946, 0.5076, 0.0924], ["In", 0.2414, 0.7562, 0.0901], ["Ga", 0.4988, 0.0033, 0.0918], ["In", 0.7446, 0.2568, 0.0945], ["Ga", 0.4965, 0.5016, 0.0939], ["In", 0.752, 0.7484, 0.0903], ["As", 0.1099, 0.3748, 0.0538], ["As", 0.3874, 0.1267, 0.042], ["As", 0.1124, 0.8708, 0.0393], ["As", 0.3725, 0.6135, 0.0463], ["As", 0.6261, 0.3964, 0.0475], ["As", 0.8749, 0.1273, 0.0517], ["As", 0.6135, 0.8795, 0.0455], ["As", 0.8791, 0.6285, 0.0353], ["Ga", 0.0012, 0.2407, 0.0094], ["In", 0.2392, 0.0126, 0.9929], ["Ga", 0.9545, 0.7837, 0.9855], ["In", 0.2411, 0.4765, 0.0013], ["Ga", 0.5026, 0.2752, 0.0089], ["In", 0.7694, 0.9953, 0.0009], ["Ga", 0.5156, 0.7235, 0.0106], ["In", 0.6993, 0.5465, 0.991], ["O", 0.3465, 0.3279, 0.6036], ["Tm", 0.7958, 0.318, 0.6493], ["O", 0.2936, 0.1547, 0.5205], ["O", 0.4491, 0.1704, 0.7993], ["O", 0.9491, 0.6962, 0.9354], ["Tm", 0.4423, 0.0221, 0.762], ["N", 0.4964, 0.7149, 0.7296], ["O", 0.3927, 0.8605, 0.7991], ["O", 0.8107, 0.3288, 0.7181], ["N", 0.0087, 0.334, 0.9607], ["Tm", 0.6295, 0.9397, 0.5393], ["N", 0.909, 0.9243, 0.9667], ["O", 0.373, 0.4, 0.4888], ["Tm", 0.5562, 0.0447, 0.6515], ["Al", 0.3015, 0.8474, 0.9042], ["O", 0.4101, 0.295, 0.8824], ["O", 0.2155, 0.2268, 0.6657], ["O", 0.3503, 0.5664, 0.5626], ["O", 0.4474, 0.4066, 0.7066], ["Tm", 0.7237, 0.1608, 0.7242], ["O", 0.8273, 0.4214, 0.7968], ["Al", 0.0435, 0.9599, 0.6021], ["O", 0.0118, 0.0645, 0.8115], ["N", 0.7248, 0.589, 0.5701], ["Tm", 0.5128, 0.3322, 0.7655], ["Al", 0.3964, 0.7223, 0.7744], ["O", 0.9867, 0.2566, 0.8614], ["N", 0.2514, 0.7505, 0.599], ["O", 0.0589, 0.6978, 0.687], ["Tm", 0.1943, 0.8889, 0.8006], ["Tm", 0.6112, 0.596, 0.809], ["Tm", 0.2604, 0.2196, 0.7765], ["O", 0.166, 0.4491, 0.6981], ["Tm", 0.0118, 0.4146, 0.7258], ["Tm", 0.5528, 0.5495, 0.689], ["N", 0.1936, 0.5234, 0.8519], ["Tm", 0.6031, 0.4087, 0.8985], ["O", 0.8544, 0.8734, 0.8006], ["O", 0.4721, 0.851, 0.6523], ["Tm", 0.3737, 0.457, 0.8402], ["N", 0.5, 0.0049, 0.8682], ["Tm", 0.8492, 0.7285, 0.5621], ["O", 0.6404, 0.5003, 0.7472], ["Tm", 0.726, 0.4332, 0.5338], ["Tm", 0.9389, 0.9307, 0.7128], ["Tm", 0.9347, 0.7099, 0.7793], ["Tm", 0.801, 0.0036, 0.6187], ["N", 0.2734, 0.8568, 0.6932], ["Al", 0.7498, 0.8108, 0.8316], ["N", 0.1623, 0.0282, 0.6253], ["O", 0.0485, 0.5379, 0.7809], ["Tm", 0.9881, 0.5157, 0.9498], ["Al", 0.304, 0.6107, 0.614], ["O", 0.3455, 0.9546, 0.5592], ["Al", 0.1649, 0.7677, 0.7189], ["N", 0.1961, 0.7231, 0.5047], ["O", 0.8352, 0.1352, 0.666], ["O", 0.0603, 0.0906, 0.7137], ["O", 0.7856, 0.818, 0.8845], ["O", 0.6037, 0.001, 0.7227], ["O", 0.1606, 0.542, 0.6054], ["O", 0.0344, 0.8403, 0.5711], ["O", 0.0013, 0.0936, 0.5009], ["Al", 0.2392, 0.5852, 0.9038], ["O", 0.9828, 0.3394, 0.6601], ["O", 0.6226, 0.5935, 0.8812], ["N", 0.1066, 0.3819, 0.5116], ["Tm", 0.9758, 0.2459, 0.5413], ["O", 0.3874, 0.0884, 0.6378], ["Tm", 0.303, 0.5181, 0.7263], ["Al", 0.487, 0.86, 0.845], ["Tm", 0.4444, 0.4088, 0.5489], ["O", 0.6966, 0.4688, 0.6525], ["N", 0.543, 0.7803, 0.5659], ["Al", 0.8668, 0.0181, 0.8073], ["Al", 0.8935, 0.0056, 0.5288], ["N", 0.5697, 0.4164, 0.825], ["O", 0.6, 0.2144, 0.6755], ["N", 0.3393, 0.9652, 0.9427], ["O", 0.6668, 0.0115, 0.9489], ["Al", 0.0578, 0.7803, 0.5196], ["N", 0.0989, 0.1261, 0.983], ["Tm", 0.5963, 0.15, 0.8438], ["Tm", 0.8057, 0.6307, 0.8914], ["N", 0.7123, 0.282, 0.873], ["O", 0.9507, 0.0669, 0.5794], ["O", 0.8079, 0.2821, 0.5799], ["Tm", 0.5156, 0.9296, 0.9308], ["Al", 0.3695, 0.0264, 0.5128], ["Al", 0.01, 0.1406, 0.7625], ["O", 0.6353, 0.6809, 0.6512], ["Tm", 0.063, 0.8247, 0.8861], ["Tm", 0.1555, 0.3801, 0.6358], ["O", 0.0043, 0.6466, 0.5415], ["O", 0.3848, 0.1601, 0.7207], ["O", 0.3361, 0.3879, 0.7787], ["Al", 0.3934, 0.754, 0.6868], ["O", 0.7647, 0.4731, 0.9368], ["Al", 0.7811, 0.456, 0.7448], ["Tm", 0.2626, 0.1595, 0.5897], ["O", 0.6784, 0.8934, 0.6452], ["Al", 0.154, 0.6246, 0.809], ["N", 0.2438, 0.6842, 0.762], ["O", 0.3595, 0.9118, 0.4744], ["Al", 0.3812, 0.3686, 0.9287], ["Tm", 0.3172, 0.0938, 0.8786], ["Tm", 0.8706, 0.2976, 0.91], ["Tm", 0.0254, 0.4206, 0.8344], ["Al", 0.7151, 0.3445, 0.8204], ["Tm", 0.0701, 0.6987, 0.6185], ["Al", 0.9019, 0.6744, 0.687], ["N", 0.5666, 0.5322, 0.5104], ["O", 0.0667, 0.2774, 0.7676], ["O", 0.7564, 0.0465, 0.8414], ["N", 0.942, 0.8746, 0.492], ["N", 0.8648, 0.3589, 0.4938], ["Tm", 0.0269, 0.1581, 0.6495], ["Tm", 0.3511, 0.7683, 0.5435], ["Al", 0.9921, 0.0529, 0.9495], ["O", 0.7916, 0.6639, 0.8225], ["Tm", 0.1663, 0.5503, 0.5357], ["O", 0.6695, 0.2344, 0.7832], ["Tm", 0.6522, 0.8208, 0.7083], ["O", 0.2085, 0.7321, 0.9124], ["Tm", 0.3068, 0.9089, 0.6238], ["N", 0.3921, 0.523, 0.9112], ["O", 0.9364, 0.4894, 0.8862], ["O", 0.9997, 0.0128, 0.8937], ["Al", 0.7426, 0.5917, 0.6259], ["N", 0.4462, 0.7812, 0.8932], ["N", 0.2182, 0.9305, 0.8658], ["N", 0.6398, 0.072, 0.5906], ["O", 0.2702, 0.3276, 0.962], ["N", 0.83, 0.7814, 0.7194], ["O", 0.4326, 0.6158, 0.8105], ["O", 0.881, 0.5518, 0.7217], ["O", 0.5084, 0.3379, 0.9574], ["O", 0.8679, 0.0774, 0.7554], ["O", 0.7714, 0.112, 0.5177], ["Tm", 0.2386, 0.055, 0.6952], ["N", 0.3709, 0.6059, 0.6654], ["Al", 0.0746, 0.1308, 0.8613], ["O", 0.5179, 0.0385, 0.4997], ["O", 0.0651, 0.8509, 0.748], ["O", 0.1664, 0.1713, 0.9057], ["Al", 0.6919, 0.1899, 0.5598], ["O", 0.601, 0.304, 0.546], ["O", 0.1627, 0.539, 0.949], ["Al", 0.58, 0.7919, 0.6206], ["O", 0.7128, 0.7567, 0.5104], ["O", 0.0984, 0.2494, 0.5919], ["Al", 0.5016, 0.6446, 0.9124], ["Tm", 0.4109, 0.265, 0.6662], ["O", 0.2567, 0.0333, 0.7632], ["N", 0.5828, 0.6677, 0.9637], ["O", 0.8041, 0.9111, 0.5604], ["Tm", 0.8001, 0.9931, 0.9047], ["Al", 0.1413, 0.2509, 0.9493], ["O", 0.8694, 0.1383, 0.9409], ["N", 0.882, 0.6615, 0.6304], ["O", 0.2035, 0.1651, 0.8318], ["N", 0.0689, 0.7477, 0.8266], ["O", 0.6074, 0.803, 0.8185], ["Al", 0.6175, 0.6611, 0.537], ["O", 0.9587, 0.9318, 0.6469]]}, "definitions": "The barrier for holes is the channel's valence edge less the insulator's, and that for electrons is the insulator's conduction edge less the channel's. By our own rule, the glass's valence edge passes over one filled level for every 20 anions, which in oxides usually puts it 0.2 to 0.7 eV under the highest, and with nitrogen can put it further. Its conduction edge passes over up to as many empty levels that are spread over fewer than ten atoms.", "run_times": ["r²SCAN and HSE06 on the channel's crystal in our DFT code (8 atoms): 279 s on 16 vCPUs (AMD EPYC).", "melt, quench and vibrations of the glass with PET-MAD, 6 runs (115 atoms): 2,224 to 2,923 s each on 4 vCPUs (AMD EPYC).", "r²SCAN relaxation of the glass in our DFT code, 6 runs (115 atoms): 216 to 487 s each on 16 vCPUs (AMD EPYC, Intel Xeon).", "levels of the glass in our DFT code, once with HSE06 and twice with dielectric-dependent PBE0, 6 runs (115 atoms): 228 to 716 s each on 16 vCPUs (AMD EPYC, Intel Xeon).", "melt and quench of the insulator on the channel with PET-MAD, 10 runs (253 atoms): 546 to 1,630 s each on 16 vCPUs (AMD EPYC, Intel Xeon).", "r²SCAN relaxation of the stack in our DFT code, 10 runs (253 atoms): 312 to 1,015 s each on 16 vCPUs (Intel Xeon)."]}